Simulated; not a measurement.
{"subject": "A step of wet etching: the Si–O bond of Si(OH)₂–O in the ring Si(OH)₂O(SiH₂O), attacked in water by F⁻, with 3 further water molecules", "context": "The cluster is a free molecule that stands for one site of strained SiO₂, with no lattice to hold it. The etchant is met in ammonium fluoride and buffered HF. Clusters and etchants are crossed systematically, so this needn't be a workable etch, and one step's rate isn't a film's etch rate.", "cluster_smiles": "O[Si:1]1(O)O[SiH2][O:2]1", "etchant_smiles": "[F-:3]", "numbered_atoms": "1 is the centre, 2 leaves it, and 3 or an atom like it attacks. Protons on N, O, S and halogens are free to move, so the names are of the starting forms.", "total_charge": -1, "method": {"search": "A learned potential (OrbMol-v2), with a correction for the solvent that we fitted to DFT, searched at random for the complexes, intermediates and saddles, with protons passing directly or by way of the other molecules. It kept only paths on which the named etchant breaks the named bond, though a water may bind the centre too, and which leave the cluster's other bonds whole. So an attack by another of the molecules, on another bond or on a capping group may be faster. Most of that search ran on a quicker network that we taught to copy the potential, which then refined the lowest. All structures are closed shells, so no path by way of radicals, or of the solid's own electrons and holes, was searched.", "structures_and_vibrations": "B3LYP-D4 in PySCF, in a C-PCM continuum of water with SMD's radii (but at least 2 Å for metals), then converged the lowest candidates, followed each saddle downhill to both its ends by relaxations in short steps, and gave the vibrations, by differences of its forces. Its basis is def2-SVP on H to F, and def2-TZVP on heavier atoms without the main groups' f functions, with diffuse functions on N, chalcogens and halogens. Every structure, vibration and energy here is from DFT or beyond. ", "energies": "Final energies are single points by PySCF, in the def2-TZVPD basis with density fitting, in SMD's continuum of water at 25 °C, with SMD18's radii for Br and I and at least 2 Å for each metal. Elements past Kr have def2's scalar-relativistic core potentials, and there is no other relativity, no spin–orbit coupling and no counterpoise correction. The second continuum is C-PCM, with 1.2 times the van der Waals radii (1.32 Å for H, and at least 2.4 Å for metals) and no surface tensions. The values in a vacuum are on the same structures. There most ions with two or more negative charges don't bind their last electrons, which only the basis holds in. CCSD(T) is a composite estimate of its basis limit in a vacuum, with ωB97M-V's solvation energy added: Hartree–Fock in quadruple zeta, MP2's correlation extrapolated from triple and quadruple zeta (both by PySCF), and Psi4's DLPNO-CCSD(T) less its local MP2 in triple zeta, with its normal cut-offs, but for a tight one on pairs and looser ones on triples. The bases are jun-cc-pV(n+d)Z for H, B to F and Al to Cl, cc-pwCVnZ for the d block, and aug-cc-pwCVnZ less its highest diffuse shell for the heavier p block, with core potentials from Cu on. The d block's outer cores and the heavier p block's d shells are correlated, and other cores are frozen. On 14 small reactions of ours, the local approximation was 0.014 eV (0.6% of their mean size) from canonical CCSD(T) on average, and at most 0.04 eV (3%), and bound every complex a little too weakly.", "charges_and_bond_orders": "Charges, Wiberg's bond orders (both in intrinsic atomic orbitals) and frontier levels are ωB97M-V's in SMD. Atoms are numbered by their lines in that point's own structure, and angles are in degrees.", "free_energies": "A free energy adds to each method's energy the zero-point and thermal terms of a rigid rotor and harmonic oscillator, with Grimme's free-rotor entropy for soft modes, at 1 mol/L. Each state is the lowest arrangement that was found for it, with no symmetry number or entropy of conformers, so values are for one bond. Changes of conformer and of hydrogen bonds, the moves of protons away from an intermediate's centre or within the reactants' and products' complexes, and a metal's uptake of water are all taken to be fast.", "barriers_and_rates": "The barrier is the largest rise in free energy along the path, from the separate reactants, their complex, or any intermediate that is reached before that rise's top. B3LYP-D4, with estimated thermal terms, judges which minima off the path are so reached. But where such a minimum seemed deep enough to raise the barrier, and its way in lay within about 30 kJ/mol of that top, ωB97M-V at 25 °C settles it for all methods. Every method's barrier is along the path that is lowest by ωB97M-V, which needn't be its own lowest. Rates are Eyring's, with no tunnelling or recrossing. The continuum is that of pure water at 25 °C at every temperature, which is a rough stand-in for a hot or concentrated bath, and its own entropy is counted in the energy. Bringing molecules together costs a gas's entropy here, so a barrier from the separate reactants probably grows too fast with temperature, by roughly 15 kJ/mol in 100 K, and these rates give no reliable activation energy."}, "known_errors": "These calculations missed their check against measurements, in every method. On 31 measured rates of molecules in water, ωB97M-V's barriers are 13 kJ/mol (17%) off on average, which is over a hundredfold in rate. It orders 49 of 53 clearly different pairs of molecules' rates rightly, but its differences are about as far off as the measured ones are large. Against 19 etch rates of Si, Ge and their compounds, each taken as one site's barrier, it's 27 kJ/mol (30%) off, and orders only 16 of 21 clear pairs rightly, so it doesn't predict selectivities. Its 22 activation energies are 30 kJ/mol (51%) too low on average. No molecule tested an oxidation, fluoride's attack on Si, or any bond of Si or Ge but Si–O, and nothing tested HfO₂, ZrO₂, a low-k film or any III–V compound but AlN. For Si–O bonds, ωB97M-V's barriers are 13 kJ/mol (19%) too high on average for four methylsiloxanes with H₃O⁺ and OH⁻, but 30 (30%) too low against six etch rates of silica. In our own tests, three new searches in place of the one, with an earlier and less thorough way of following them up, moved 102 barriers by 4 kJ/mol (6%) on average, 13 of them by over 10, and by at most 26. Converging and vibrating the structures again in a triple-zeta basis on every atom moved 21 smaller cases' barriers by 1.2 kJ/mol (1.4%) on average, and by at most 4. The forces leave out the grid's response. Adding it, on a finer grid, moved 34 structures' free energies by 0.3 kJ/mol on average (0.4% of a typical barrier), and by at most 3.", "separate_reactants": {"about": "The zero of every level is the cluster alone at 1 mol/L, and the etchant together with its waters at 1 mol/L, each in the continuum.", "cluster": {"centre": "Si2", "centre's_charge": 1.96, "centre's_neighbours": [{"atoms": "Si2–O6", "group": "O(Si), which leaves", "length_ang": 1.675, "bond_order": 0.67, "charge": -1.05, "hydrogen_bonds_accepted": 0}, {"atoms": "Si2–O1", "group": "OH", "length_ang": 1.617, "bond_order": 0.8, "charge": -0.89, "hydrogen_bonds_accepted": 0, "angle_from_the_leaving_atom": 117}, {"atoms": "Si2–O3", "group": "OH", "length_ang": 1.615, "bond_order": 0.79, "charge": -0.9, "hydrogen_bonds_accepted": 0, "angle_from_the_leaving_atom": 112}, {"atoms": "Si2–O4", "group": "O(Si)", "length_ang": 1.676, "bond_order": 0.67, "charge": -1.05, "hydrogen_bonds_accepted": 0, "angle_from_the_leaving_atom": 89}], "highest_filled_eV": -11.445, "lowest_empty_eV": 0.662}, "etchant_with_its_waters": {"molecules": "F⁻ + 3 H₂O", "highest_filled_eV": -11.043, "imaginary_modes_counted_as_real_per_cm": ["44i"]}}, "mechanism": "associative: the centre takes a new group, and the bond breaks afterwards", "lowest_path_found": [{"point": "the reactants' complex", "molecules": "Si₂H₄O₄ + F⁻ + 3 H₂O", "free_energy_at_25_C_kJ_per_mol": {"ωB97M-V": 8.7, "PBE0-D3(BJ)": 2.7, "r²SCAN-D4": -0.8, "LC-ωPBE-D3(BJ)": 11.9, "CCSD(T)": 11.0, "ωB97M-V in C-PCM": 1.0}, "energy_without_thermal_terms_by_ωB97M-V_kJ_per_mol": -61.4, "centre": "Si2", "centre's_charge": 1.92, "centre's_neighbours": [{"atoms": "Si2–O6", "group": "O(Si), which leaves", "length_ang": 1.699, "bond_order": 0.62, "charge": -1.04, "hydrogen_bonds_accepted": 1}, {"atoms": "Si2–O1", "group": "OH", "length_ang": 1.611, "bond_order": 0.82, "charge": -0.93, "hydrogen_bonds_accepted": 0, "angle_from_the_leaving_atom": 112}, {"atoms": "Si2–O3", "group": "OH", "length_ang": 1.603, "bond_order": 0.84, "charge": -0.94, "hydrogen_bonds_accepted": 0, "angle_from_the_leaving_atom": 114}, {"atoms": "Si2–O4", "group": "O(Si)", "length_ang": 1.682, "bond_order": 0.67, "charge": -1.05, "hydrogen_bonds_accepted": 0, "angle_from_the_leaving_atom": 88}]}, {"point": "saddle 1", "what": "Between the two ends of its descents, Si2–F7 forms.", "unstable_mode_per_cm": "113i", "that_mode_mostly_changes": ["Si2–F7"], "free_energy_at_25_C_kJ_per_mol": {"ωB97M-V": 23.4, "PBE0-D3(BJ)": 25.9, "r²SCAN-D4": 15.9, "LC-ωPBE-D3(BJ)": 31.3, "CCSD(T)": 28.6, "ωB97M-V in C-PCM": 19.3}, "energy_without_thermal_terms_by_ωB97M-V_kJ_per_mol": -49.5, "centre": "Si2", "centre's_charge": 1.9, "centre's_neighbours": [{"atoms": "Si2–O6", "group": "O(Si), which leaves", "length_ang": 1.694, "bond_order": 0.64, "charge": -1.04, "hydrogen_bonds_accepted": 1}, {"atoms": "Si2–O1", "group": "OH", "length_ang": 1.619, "bond_order": 0.8, "charge": -0.92, "hydrogen_bonds_accepted": 0, "angle_from_the_leaving_atom": 118}, {"atoms": "Si2–O3", "group": "OH", "length_ang": 1.619, "bond_order": 0.8, "charge": -0.92, "hydrogen_bonds_accepted": 0, "angle_from_the_leaving_atom": 118}, {"atoms": "Si2–O4", "group": "O(Si)", "length_ang": 1.711, "bond_order": 0.62, "charge": -1.06, "hydrogen_bonds_accepted": 0, "angle_from_the_leaving_atom": 87}, {"atoms": "Si2–F7", "group": "F", "length_ang": 2.536, "bond_order": 0.12, "charge": -0.65, "hydrogen_bonds_accepted": 3, "angle_from_the_leaving_atom": 80}]}, {"point": "intermediate 1", "what": "an adduct", "molecules": "Si₂H₄O₄F⁻ + 3 H₂O", "free_energy_at_25_C_kJ_per_mol": {"ωB97M-V": -30.0, "PBE0-D3(BJ)": -27.1, "r²SCAN-D4": -34.8, "LC-ωPBE-D3(BJ)": -21.5, "CCSD(T)": -29.8, "ωB97M-V in C-PCM": -37.1}, "energy_without_thermal_terms_by_ωB97M-V_kJ_per_mol": -109.9, "centre": "Si2", "centre's_charge": 1.9, "centre's_neighbours": [{"atoms": "Si2–O6", "group": "O(Si), which leaves", "length_ang": 1.867, "bond_order": 0.45, "charge": -1.05, "hydrogen_bonds_accepted": 1}, {"atoms": "Si2–O1", "group": "OH", "length_ang": 1.656, "bond_order": 0.74, "charge": -0.94, "hydrogen_bonds_accepted": 0, "angle_from_the_leaving_atom": 94}, {"atoms": "Si2–O3", "group": "OH", "length_ang": 1.686, "bond_order": 0.67, "charge": -0.89, "hydrogen_bonds_accepted": 1, "angle_from_the_leaving_atom": 90}, {"atoms": "Si2–O4", "group": "O(Si)", "length_ang": 1.722, "bond_order": 0.63, "charge": -1.06, "hydrogen_bonds_accepted": 0, "angle_from_the_leaving_atom": 81}, {"atoms": "Si2–F7", "group": "F", "length_ang": 1.698, "bond_order": 0.51, "charge": -0.65, "hydrogen_bonds_accepted": 0, "angle_from_the_leaving_atom": 172}]}, {"point": "saddle 2", "what": "Between the two ends of its descents, Si2–O6 breaks.", "unstable_mode_per_cm": "157i", "that_mode_mostly_changes": ["Si2–O6"], "free_energy_at_25_C_kJ_per_mol": {"ωB97M-V": -28.3, "PBE0-D3(BJ)": -26.0, "r²SCAN-D4": -35.0, "LC-ωPBE-D3(BJ)": -19.2, "CCSD(T)": -28.2, "ωB97M-V in C-PCM": -32.5}, "energy_without_thermal_terms_by_ωB97M-V_kJ_per_mol": -103.8, "centre": "Si2", "centre's_charge": 1.92, "centre's_neighbours": [{"atoms": "Si2–O6", "group": "O(Si), which leaves", "length_ang": 2.18, "bond_order": 0.27, "charge": -1.07, "hydrogen_bonds_accepted": 1}, {"atoms": "Si2–O1", "group": "OH", "length_ang": 1.638, "bond_order": 0.76, "charge": -0.94, "hydrogen_bonds_accepted": 0, "angle_from_the_leaving_atom": 90}, {"atoms": "Si2–O3", "group": "OH", "length_ang": 1.656, "bond_order": 0.72, "charge": -0.92, "hydrogen_bonds_accepted": 0, "angle_from_the_leaving_atom": 87}, {"atoms": "Si2–O4", "group": "O(Si)", "length_ang": 1.677, "bond_order": 0.68, "charge": -1.05, "hydrogen_bonds_accepted": 0, "angle_from_the_leaving_atom": 77}, {"atoms": "Si2–F7", "group": "F", "length_ang": 1.656, "bond_order": 0.54, "charge": -0.63, "hydrogen_bonds_accepted": 0, "angle_from_the_leaving_atom": 172}]}, {"point": "the products' complex", "molecules": "Si₂H₄O₄F⁻ + 3 H₂O", "free_energy_at_25_C_kJ_per_mol": {"ωB97M-V": -72.7, "PBE0-D3(BJ)": -76.2, "r²SCAN-D4": -85.1, "LC-ωPBE-D3(BJ)": -65.4, "CCSD(T)": -75.8, "ωB97M-V in C-PCM": -82.6}, "energy_without_thermal_terms_by_ωB97M-V_kJ_per_mol": -145.5, "centre": "Si2", "centre's_charge": 1.93, "centre's_neighbours": [{"atoms": "Si2–O6", "group": "OH(Si), which leaves", "length_ang": 3.798, "bond_order": 0, "charge": -0.94, "hydrogen_bonds_accepted": 0}, {"atoms": "Si2–O1", "group": "O", "length_ang": 1.577, "bond_order": 0.98, "charge": -1.08, "hydrogen_bonds_accepted": 2}, {"atoms": "Si2–O3", "group": "OH", "length_ang": 1.638, "bond_order": 0.75, "charge": -0.95, "hydrogen_bonds_accepted": 0}, {"atoms": "Si2–O4", "group": "O(Si)", "length_ang": 1.641, "bond_order": 0.69, "charge": -1.03, "hydrogen_bonds_accepted": 0}, {"atoms": "Si2–F7", "group": "F", "length_ang": 1.636, "bond_order": 0.58, "charge": -0.61, "hydrogen_bonds_accepted": 0}]}], "barrier": {"at_25_C_kJ_per_mol": {"ωB97M-V": 23.4, "PBE0-D3(BJ)": 25.9, "r²SCAN-D4": 16.7, "LC-ωPBE-D3(BJ)": 31.3, "CCSD(T)": 28.6, "ωB97M-V in C-PCM": 19.3}, "range_over_the_methods_kJ_per_mol": 14.6, "that_range_as_percent_of_ωB97M-V's_barrier": 62, "by_ωB97M-V_it_runs": "from the separate reactants to saddle 1", "its_parts_by_ωB97M-V_kJ_per_mol": {"energy_in_a_vacuum": -124.0, "the_continuum": 74.5, "zero_point_energy": 13.7, "thermal_enthalpy": -4.8, "minus_T_times_entropy": 63.9}, "the_same_rise_by_the_structures'_B3LYP-D4_kJ_per_mol": 23.6}, "rates": [{"celsius": 25, "barrier_by_ωB97M-V_kJ_per_mol": 23.4, "log10_of_the_rate_per_second_with_1_mol_per_L_of_etchant": {"ωB97M-V": 8.7, "PBE0-D3(BJ)": 8.3, "r²SCAN-D4": 9.9, "LC-ωPBE-D3(BJ)": 7.3, "CCSD(T)": 7.8, "ωB97M-V in C-PCM": 9.4}, "log10_of_the_dilute_rate_constant_from_the_separate_reactants_by_ωB97M-V_L_per_mol_s": 8.7}, {"celsius": 80, "barrier_by_ωB97M-V_kJ_per_mol": 34.7, "log10_of_the_rate_per_second_with_1_mol_per_L_of_etchant": {"ωB97M-V": 7.7, "PBE0-D3(BJ)": 7.4, "r²SCAN-D4": 8.8, "LC-ωPBE-D3(BJ)": 6.6, "CCSD(T)": 7.0, "ωB97M-V in C-PCM": 8.3}}], "other_minima": [{"point": "intermediate 2", "what": "an adduct", "molecules": "Si₂H₆O₅ + F⁻ + 2 H₂O", "free_energy_at_25_C_kJ_per_mol": {"ωB97M-V": 12.5, "PBE0-D3(BJ)": 13.3, "r²SCAN-D4": 4.0, "LC-ωPBE-D3(BJ)": 17.9, "CCSD(T)": 16.7, "ωB97M-V in C-PCM": 10.5}, "energy_without_thermal_terms_by_ωB97M-V_kJ_per_mol": -67.7, "centre": "Si2", "centre's_charge": 1.85, "centre's_neighbours": [{"atoms": "Si2–O6", "group": "O(Si), which leaves", "length_ang": 1.721, "bond_order": 0.62, "charge": -1.06, "hydrogen_bonds_accepted": 0}, {"atoms": "Si2–O1", "group": "OH", "length_ang": 1.646, "bond_order": 0.75, "charge": -0.94, "hydrogen_bonds_accepted": 0, "angle_from_the_leaving_atom": 123}, {"atoms": "Si2–O3", "group": "OH", "length_ang": 1.648, "bond_order": 0.75, "charge": -0.94, "hydrogen_bonds_accepted": 0, "angle_from_the_leaving_atom": 119}, {"atoms": "Si2–O4", "group": "O(Si)", "length_ang": 1.793, "bond_order": 0.53, "charge": -1.08, "hydrogen_bonds_accepted": 0, "angle_from_the_leaving_atom": 83}, {"atoms": "Si2–O10", "group": "OH₂", "length_ang": 1.941, "bond_order": 0.38, "charge": -0.72, "hydrogen_bonds_accepted": 0, "angle_from_the_leaving_atom": 84}]}], "ways_into_side_wells": [{"from": "the reactants' complex", "to": "intermediate 2", "point": "saddle 3", "what": "Between the two ends of its descents, Si2–O10 forms.", "unstable_mode_per_cm": "76i", "that_mode_mostly_changes": ["Si2–O10"], "free_energy_at_25_C_kJ_per_mol": {"ωB97M-V": 22.8, "PBE0-D3(BJ)": 23.6, "r²SCAN-D4": 14.3, "LC-ωPBE-D3(BJ)": 30.2, "CCSD(T)": 28.7, "ωB97M-V in C-PCM": 16.1}, "energy_without_thermal_terms_by_ωB97M-V_kJ_per_mol": -54.9, "centre": "Si2", "centre's_charge": 1.89, "centre's_neighbours": [{"atoms": "Si2–O6", "group": "O(Si), which leaves", "length_ang": 1.698, "bond_order": 0.64, "charge": -1.05, "hydrogen_bonds_accepted": 0}, {"atoms": "Si2–O1", "group": "OH", "length_ang": 1.618, "bond_order": 0.8, "charge": -0.93, "hydrogen_bonds_accepted": 0, "angle_from_the_leaving_atom": 117}, {"atoms": "Si2–O3", "group": "OH", "length_ang": 1.617, "bond_order": 0.8, "charge": -0.93, "hydrogen_bonds_accepted": 0, "angle_from_the_leaving_atom": 119}, {"atoms": "Si2–O4", "group": "O(Si)", "length_ang": 1.723, "bond_order": 0.6, "charge": -1.07, "hydrogen_bonds_accepted": 0, "angle_from_the_leaving_atom": 86}, {"atoms": "Si2–O10", "group": "OH₂", "length_ang": 2.504, "bond_order": 0.14, "charge": -0.78, "hydrogen_bonds_accepted": 0, "angle_from_the_leaving_atom": 77}]}], "net_reaction": {"about": "That bond's reaction with the neutral reagent, between separate molecules in the continuum with no explicit water, each at 1 mol/L but for water, which is pure. Against eight measured equilibria, ωB97M-V's net reactions are 28 kJ/mol (109%) too favourable for the four in which HF replaces a borate's OH, and 6 (47%) off on average for the rest. Against the NBS tables (Wagman et al., J. Phys. Chem. Ref. Data 11, Suppl. 2, 1982), ωB97M-V in SMD hydrates a lone HF 14 kJ/mol (43%) too weakly, and a water 4 kJ/mol (16%) too strongly, which by itself makes the side with HF too high.", "smiles": "F + O[Si]1(O)O[SiH2]O1 >> O[SiH2]O[Si](O)(O)F", "free_energy_at_25_C_kJ_per_mol": {"ωB97M-V": -117.2, "PBE0-D3(BJ)": -114.9, "r²SCAN-D4": -122.8, "LC-ωPBE-D3(BJ)": -114.6, "CCSD(T)": -118.9, "ωB97M-V in C-PCM": -117.9}, "energy_without_thermal_terms_by_ωB97M-V_kJ_per_mol": -151.2}, "starts_in_the_search": 8929, "series": ["Si(OH)₂ in a ring of O and SiH₂, in which what changes is the ring's size", "Si(OH)₂–O in the ring Si(OH)₂O(SiH₂O) with each etchant"], "structures_ang": {"the separate cluster": ["O -1.271 0.825 1.403", "Si -0.154 -0.084 0.666", "O 0.462 -1.103 1.757", "O 0.996 0.753 -0.220", "Si 0.536 -0.027 -1.648", "O -0.622 -0.862 -0.741", "H -1.728 1.535 0.924", "H 0.247 -1.018 2.699", "H -0.051 0.883 -2.644", "H 1.585 -0.902 -2.197"], "the reactants' complex": ["O 0.269 -1.369 -1.537", "Si -0.907 -0.384 -1.045", "O -0.496 1.163 -0.961", "O -2.351 -0.626 -1.873", "Si -3.127 -1.189 -0.488", "O -1.685 -0.960 0.351", "F 1.864 1.782 -0.505", "O -0.778 0.258 2.754", "O 1.802 1.059 2.008", "O 2.720 -0.397 -1.606", "H 1.221 -1.047 -1.586", "H 0.474 1.449 -0.793", "H -4.216 -0.309 -0.030", "H -3.533 -2.602 -0.580", "H -1.150 -0.180 1.964", "H 0.120 0.551 2.475", "H 2.103 1.809 2.543", "H 1.854 1.374 1.066", "H 3.306 -0.860 -0.989", "H 2.511 0.477 -1.168"], "saddle 1": ["O 0.925 -1.820 -0.046", "Si -0.387 -1.027 -0.568", "O -0.249 -0.102 -1.890", "O -1.469 -2.268 -1.037", "Si -2.591 -1.806 0.109", "O -1.544 -0.581 0.586", "F 0.807 0.940 0.498", "O -1.081 1.880 2.059", "O 1.337 2.109 -1.715", "O 2.971 -0.340 0.973", "H 1.730 -1.340 0.274", "H 0.330 0.700 -1.909", "H -3.857 -1.303 -0.458", "H -2.826 -2.814 1.161", "H -0.308 1.606 1.503", "H -1.704 1.160 1.867", "H 1.202 1.842 -0.764", "H 0.827 2.925 -1.830", "H 2.239 0.326 0.861", "H 3.648 -0.088 0.327"], "intermediate 1": ["O 1.017 1.709 0.229", "Si -0.411 1.250 0.932", "O -0.385 -0.084 1.961", "O -1.901 2.007 0.516", "Si -2.297 0.976 -0.731", "O -0.916 0.135 -0.477", "F -0.188 2.337 2.217", "O 0.632 -1.867 -1.304", "O 2.150 0.334 -1.915", "O 1.225 -2.264 1.413", "H 1.302 1.227 -0.580", "H -0.198 0.155 2.882", "H -3.548 0.223 -0.483", "H -2.382 1.661 -2.042", "H 0.942 -2.170 -0.422", "H -0.041 -1.176 -1.059", "H 1.687 -0.532 -1.782", "H 1.883 0.627 -2.799", "H 0.801 -3.041 1.807", "H 0.629 -1.509 1.637"], "saddle 2": ["O 0.100 0.855 -2.061", "Si 1.543 0.509 -1.369", "O 1.942 -1.078 -1.115", "O 2.346 1.698 -0.500", "Si 1.588 1.639 0.995", "O 0.576 0.452 0.585", "F 2.441 0.658 -2.752", "O -2.543 -1.766 0.088", "O -0.382 -1.684 1.724", "O -2.340 0.799 -0.842", "H -0.720 0.835 -1.509", "H 1.567 -1.442 -0.301", "H 2.570 1.318 2.062", "H 0.960 2.949 1.304", "H 0.032 -0.856 1.321", "H -2.372 1.381 -0.068", "H 0.260 -2.393 1.569", "H -3.329 -1.946 0.626", "H -2.461 -0.114 -0.476", "H -1.777 -1.814 0.719"], "the products' complex": ["O 0.292 0.099 0.789", "Si 0.136 -1.170 -0.135", "O -1.396 -1.653 -0.455", "O 0.881 -1.065 -1.594", "Si 1.595 -0.025 -2.641", "O 2.835 0.795 -1.946", "F 0.865 -2.465 0.549", "O 2.054 1.962 0.327", "O -3.187 -1.184 1.532", "O -1.597 0.817 2.451", "H -3.212 -1.886 2.201", "H -2.069 -1.534 0.265", "H 0.559 0.915 -3.134", "H 2.174 -0.810 -3.749", "H 2.611 1.315 -1.122", "H 1.349 1.267 0.542", "H 1.566 2.786 0.181", "H -2.691 -0.436 1.958", "H -0.854 0.582 1.807", "H -1.912 1.690 2.174"], "intermediate 2": ["O 0.613 1.032 -1.306", "Si -0.726 0.712 -0.404", "O -0.638 0.940 1.226", "O -1.525 2.278 -0.750", "Si -2.860 1.550 -1.373", "O -2.165 0.058 -1.084", "F 1.895 -1.863 0.806", "O 2.881 -0.531 -1.217", "O 0.893 -0.638 2.880", "O -0.188 -1.149 -0.272", "H 1.386 0.418 -1.293", "H -0.136 0.305 1.791", "H -3.101 1.805 -2.811", "H -4.108 1.765 -0.606", "H 3.615 0.040 -0.947", "H 2.647 -1.060 -0.409", "H 1.347 -1.170 2.175", "H 0.390 -1.282 3.401", "H -0.906 -1.744 -0.004", "H 0.683 -1.466 0.199"], "saddle 3": ["O 0.481 0.936 -1.314", "Si -0.841 0.897 -0.381", "O -0.649 0.903 1.224", "O -1.640 2.387 -0.711", "Si -2.971 1.611 -1.343", "O -2.218 0.144 -1.030", "F 2.016 -2.118 0.834", "O 2.759 -0.363 -0.879", "O 1.147 -0.487 2.618", "O -0.337 -1.544 -0.129", "H 1.307 0.411 -1.113", "H 0.011 0.327 1.703", "H -3.192 1.858 -2.781", "H -4.212 1.806 -0.566", "H 3.398 0.233 -0.460", "H 2.553 -1.064 -0.191", "H 1.526 -1.170 1.990", "H 0.728 -0.994 3.330", "H 0.562 -1.819 0.199", "H -0.428 -1.953 -1.001"]}, "run_times": ["search by a learned potential (OrbMol-v2) plus a model of solvation, 4 runs (10 to 20 atoms): 95 to 1,457 s each on 16 vCPUs (AMD EPYC, Intel Xeon).", "convergence of saddles, with the descents to their ends, by B3LYP-D4 in C-PCM water, in PySCF, 3 runs (20 atoms): 352 to 622 s each on 8 vCPUs (AMD EPYC).", "relaxation of the lowest candidates by B3LYP-D4 in C-PCM water, in PySCF, 4 runs (20 atoms): 298 to 395 s each on 8 vCPUs (AMD EPYC, Intel Xeon).", "vibrations by B3LYP-D4 in C-PCM water, in PySCF, 7 runs (20 atoms): 284 to 411 s each on 16 vCPUs (AMD EPYC).", "def2-TZVPD single points in PySCF, in four functionals in SMD water, and in ωB97M-V also in C-PCM and a vacuum, 11 runs (2 to 20 atoms): 11 to 651 s each on 4 vCPUs (AMD EPYC, Intel Xeon).", "search by a learned potential (OrbMol-v2) plus a model of solvation, 2 runs (2 to 10 atoms): 11 to 257 s each on 4 vCPUs (AMD EPYC).", "relaxation of the lowest candidates by B3LYP-D4 in C-PCM water, in PySCF, 4 runs (2 to 12 atoms): 12 to 296 s each on 4 vCPUs (AMD EPYC, Intel Xeon).", "vibrations by B3LYP-D4 in C-PCM water, in PySCF, 4 runs (2 to 12 atoms): 7 to 317 s each on 4 vCPUs (AMD EPYC, Intel Xeon)."]}